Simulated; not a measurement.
{"step": "Ni(CH3)Cl* + H* → NiCl* + CH4*", "face": "Ni₂Al₃(10-11)", "about": "Part of a network of reactions for the thermal atomic layer deposition of Ni2Al3 on itself. The slab was cut from the crystal at rev-vdW-DF2's lattice (a = 4.023, c = 4.895 Å), and is 8.5 Å thick, with its lowest 56% of atoms held and Al outermost. In rev-vdW-DF2 it had the lowest surface energy of 27 endings of 9 low-index faces that aren't polar, each in its smallest cell, at chemical potentials midway between those of the film's equilibria with its two neighbouring solids. In rev-vdW-DF2's tests of this slab with Cl, CO and an adatom, a finer k-mesh than the energies' moved an energy of adsorption by up to 0.01 eV (0.9%), a wider cell (where the site was the same) by 0.01 eV (0.9%), and more held layers by 0.04 eV (2.9%), where the percentages are of those energies' mean size.", "method": "Plane-wave PAW DFT in our DFT code. rev-vdW-DF2 made the structures and vibrations, from starts that learned potentials proposed, and r²SCAN+rVV10, optB88-vdW and RPBE are single points on those structures. optB88-vdW is close kin to rev-vdW-DF2, so their agreement shows little, and RPBE has no dispersion, so it binds large fragments too weakly. A star marks what is adsorbed. Each fragment is alone in its cell on a clean face, where a film that grows is crowded and rough. Energies are electronic, with no zero-point energy unless they say so. The slab is Al60Ni30, with its lowest 50 atoms held, in a cell of 1.21 nm² by 27.5 Å, with a dipole correction. Its k-mesh is 2×2 shifted for structures and 3×3 for energies, which are extrapolated from a Gaussian smearing of 0.2 eV. Each energy had a search for lower electronic states. rev-vdW-DF2's also tested for a magnet, and the other methods have spin only where it found one. Wavenumbers are with the slab held still, so by the reduced mass the stretch of a bond to one of its atoms is too low, by up to about half where that atom is much the lighter. Reactants and products are each at their lowest found, and apart, from runs that aren't among those timed here. Atoms count as bonded within 1.22 times the sum of their covalent radii plus 0.1 Å, and hollows of different stacking aren't told apart.", "search": "The learned potential PET-MAD began 18 scans and 40 guesses with the bonds half made, and refined the lowest, which it also tried at 24 other places. Another learned potential climbed from 32 copies of the lowest tops. DFT tried 3 of the lowest paths, and a lower one may exist. Moves between sites and conformers are taken to be faster than the step. One calculator jumped between all these structures, which is the likely cause of any warning on its trajectory's energy.", "known_errors": ["Against 15 barriers of small molecules on Ru, Rh, Ir and NiAl, derived from measurements (three are those of functionals that match molecular beams, one of them RPBE), the mean absolute error was 0.41 eV (46% of the mean size) in rev-vdW-DF2, 0.50 (55%) in r²SCAN+rVV10, 0.35 (39%) in optB88-vdW and 0.16 (18%) in RPBE. On average rev-vdW-DF2 put the 7 from the gas 0.56 eV (77%) too low, the 5 splittings on the surface 0.29 eV (31%) too low and the 3 recombinations 0.28 eV (22%) too high. In rev-vdW-DF2, 29 differences between them of over 0.2 eV (0.87 on average) were 58% off, and 86% had the right sign. So rev-vdW-DF2 missed our pass mark (0.2 eV and 25%, with differences under 50% off and 85% right in sign). RPBE met it. Trends between faces are barely tested. No measured case had a halogen, a precursor or a large ligand, or was on Mo or a silicide.", "In all 26 whole reactions that were checked against tabulated enthalpies (of metal halides, carbonyls and RuO₄), all four methods put the way from the gaseous precursor to the film too far uphill, by a mean 1.6 to 1.9 eV a molecule (47% to 57% of the mean size). Their spread doesn't show this error, and how it's shared among the steps is unknown.", "A random 162 steps were searched again on PET-MAD alone, about three times as hard and from another seed. In rev-vdW-DF2 its top was over 0.1 eV lower (about 14% of a typical barrier) in 24, and that much higher in 11. Only 10 of the lower ones were converged saddles that lead to the products, and those were at most 0.5 eV lower.", "As a test of the program alone, VASP made r²SCAN+rVV10 single points on the same structures for 1099 steps of smaller fragments without spin. Its barriers differed from our DFT code's by a mean 0.004 eV (0.6% of their mean size), and by at most 0.03."], "outcome": "The top is a saddle that was converged on DFT's forces, with a negative curvature along its mode. DFT relaxations from its two sides gave the structures before and after it. Those could stop at 0.05 eV/Å, so either may be a shelf and no true minimum. It's the highest point of a path of several stages, not all of which DFT followed.", "top_above_the_reactants_eV": {"rev-vdW-DF2": 1.13, "r²SCAN+rVV10": 1.22, "optB88-vdW": 1.24, "RPBE": 1.12, "range": "0.12 eV, 10% of their mean size (0.11 eV without RPBE)"}, "reaction_energy_eV": {"rev-vdW-DF2": 0.11, "r²SCAN+rVV10": 0.25, "optB88-vdW": 0.14, "RPBE": -0.12, "range": "0.37 eV, 239% of their mean size (0.14 eV without RPBE)", "signs": "differ, but only by RPBE's"}, "rates": {"about": "By transition-state theory, at kT/h over the highest in free energy of the top and the two sides, with no tunnelling, diffusion or count of equivalent paths. Where two fragments meet, a constant is per site, and is to be multiplied by both coverages. The adsorbate's atoms vibrate harmonically on a rigid slab, with imaginary modes and those under 50 cm⁻¹ raised to that, which understates the entropy of what is loosely bound.", "°C": [200, 300, 400], "forward": {"rev-vdW-DF2_zero_point_change_to_the_top_eV": 0.03, "rev-vdW-DF2_prefactor_over_the_top_at_300_°C_per_s": "1.2e+13", "log10_rate_constant_per_s": {"rev-vdW-DF2": [0.8, 2.9, 4.5], "r²SCAN+rVV10": [-0.2, 2.1, 3.8], "optB88-vdW": [-0.4, 2.0, 3.6], "RPBE": [0.8, 3.0, 4.5], "range": [1.2, 1.0, 0.9], "range_without_RPBE": [1.2, 0.9, 0.9]}}, "backward": {"rev-vdW-DF2_zero_point_change_to_the_top_eV": -0.1, "rev-vdW-DF2_prefactor_over_the_top_at_300_°C_per_s": "1.8e+10", "log10_rate_constant_per_s": {"rev-vdW-DF2": [0.6, 2.2, 3.4], "r²SCAN+rVV10": [1.1, 2.6, 3.7], "optB88-vdW": [-0.3, 1.5, 2.8], "RPBE": [-1.9, 0.2, 1.7], "range": [3.0, 2.4, 2.0], "range_without_RPBE": [1.4, 1.1, 0.9]}}}, "in_rev-vdW-DF2": {"apart": {"Ni(CH3)Cl*": "Ni to 4 Al; C to 1 Al; Cl to 1 Al", "H*": "H to 1 Al", "NiCl*": "Ni to 4 Al; Cl to 1 Al", "CH4*": "no bond to the slab"}, "along_the_path": {"before": {"eV_against_the_top_on_the_structures_mesh": -0.86, "parting_Ni1–C2_Å": 2.23, "forming_C2–H7_Å": 2.9, "bonded": "Ni to 4 Al and 1 Ni; C to 1 Al; Cl to 1 Al; H to 1 Al"}, "top": {"eV_against_the_top_on_the_structures_mesh": 0.0, "parting_Ni1–C2_Å": 2.04, "forming_C2–H7_Å": 1.62, "bonded": "Ni to 4 Al and 1 Ni; Cl to 1 Al"}, "after": {"eV_against_the_top_on_the_structures_mesh": -0.7, "parting_Ni1–C2_Å": 2.45, "forming_C2–H7_Å": 1.12, "bonded": "Ni to 4 Al and 1 Ni; Cl to 1 Al"}}, "at_the_top": {"bonds_to_the_slab_Å": {"Ni1–Al(s)": [2.32, 2.36, 2.49, 2.5], "Ni1–Ni(s)": [2.66], "Cl6–Al(s)": [2.26]}, "own_bonds_Å": {"Ni1–C2": 2.04, "C2–H3": 1.1, "C2–H4": 1.1, "C2–H5": 1.1, "Ni1–Cl6": 2.48, "Ni1–H7": 1.51}, "bader_charge_e": -2.07, "bader_charges_e": {"Ni1": -1.02, "C2": -0.19, "H3": 0.02, "H4": 0.0, "H5": 0.03, "Cl6": -0.77, "H7": -0.14}, "work_function_eV": {"clean": 3.87, "with_it": 4.23}, "d_band_centre_of_the_bonded_atoms_when_clean_eV": -2.25, "largest_move_of_a_slab_atom_Å": 0.36, "wavenumbers_cm-1": "938i 71 83 90 135 140 161 173 197 261 427 440 759 861 1164 1397 1408 1853 2940 3026 3046", "structure_Å": "Ni1 0.00 0.00 1.43; C2 0.60 -0.77 3.22; H3 -0.21 -0.90 3.95; H4 1.25 -1.64 3.23; H5 1.17 0.13 3.48; Cl6 -1.66 1.55 2.42; H7 -0.38 -1.32 2.04; Ni(s) -0.04 0.23 -1.22; Al(s) -1.12 -1.58 0.07; Al(s) -1.81 1.19 0.19; Al(s) 1.67 -0.89 0.09; Al(s) 1.06 1.88 0.18"}}, "run_times": ["a search for a fragment's poses with the learned potential PET-MAD (96 atoms): 412 s on 16 vCPUs (Intel Xeon).", "a search for a step's saddles with the learned potential PET-MAD (97 atoms): 2,030 s on 16 vCPUs (AMD EPYC).", "rev-vdW-DF2 search for a saddle and its ends in our DFT code, with the learned potential PET-MAD choosing the steps, 2 runs (97 atoms): 532 to 1,268 s each on 16 vCPUs (AMD EPYC, Intel Xeon).", "rev-vdW-DF2 relaxation of a slab in our DFT code (90 atoms): 31 s on 16 vCPUs (AMD EPYC).", "rev-vdW-DF2 single point on a slab in our DFT code, with a search for lower electronic states, 3 runs (90 to 97 atoms): 22 to 587 s each on 16 vCPUs (AMD EPYC, Intel Xeon).", "r²SCAN+rVV10 single point on a slab in our DFT code, with a search for lower electronic states, 2 runs (90 to 97 atoms): 157 to 209 s each on 16 vCPUs (AMD EPYC, Intel Xeon).", "optB88-vdW single point on a slab in our DFT code, with a search for lower electronic states, 2 runs (90 to 97 atoms): 108 to 123 s each on 16 vCPUs (Intel Xeon).", "RPBE single point on a slab in our DFT code, with a search for lower electronic states, 2 runs (90 to 97 atoms): 51 to 205 s each on 16 vCPUs (Intel Xeon).", "searches for saddles and their ends with a learned potential, and not DFT (97 atoms): 20 s on one shared H100.", "rev-vdW-DF2 force constants of an adsorbate by finite differences in our DFT code, 2 runs (97 atoms): 302 to 392 s each on 16 vCPUs (AMD EPYC)."]}